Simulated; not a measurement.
{"formula": "ScPt2Al", "space_group": "Fm-3m", "property": "plasma frequency and Fermi velocity", "method": {"name": "r²SCAN", "program": "The DFT code and BoltzTraP2 26.3.1", "known_error": "In our tests on 28 metals, its plasma frequencies missed the measured ones by 13% in the median and were mostly too high, most of all in the magnets Fe and FeSn, at 1.7 and 2.6 times the measured."}, "notes": ["BoltzTraP2 interpolated the bands from 120 irreducible k-points. The sums over the Fermi surface are at 300 K, without spin–orbit coupling. The plasma frequency is Drude's, unscreened. All electrons are taken to have one mean free path λ, which isn't calculated. Correlations that make electrons heavier are left out."], "structure": {"cell": {"a": 6.351}, "sites": [["Sc", "4a", 0, 0, 0], ["Pt", "8c", 0.25, 0.25, 0.25], ["Al", "4b", 0.5, 0.5, 0.5]], "relaxed_in": "r²SCAN", "starting_structure": "a calculated one from the Materials Cloud three-dimensional crystals database, as copied in the data set Massive Atomic Diversity"}, "values": {"plasma_frequency_eV": 6.54, "rms_fermi_velocity_1e5_m_per_s": 7.91, "resistivity_times_mean_free_path_1e-16_ohm_m2": 9.31}, "ground_state": {"method": "r²SCAN", "program": "dft", "energy_above_hull_meV_per_atom": 80, "magnetic_order": "none"}, "notes_on_the_results": {"notes": ["The remaining notes are on the crystal's structure and ground state.", "Another structure of this formula, one from OQMD in space group P6_3/mmc, lies 65 meV per atom below the crystal."]}, "run_times": {"this_property": ["r²SCAN single point with band energies, 3 runs (4 atoms, 9×9×9 k-mesh): from 7 s (bands at 56 k-points) to 9 s (bands at 320 k-points) on 4 vCPUs (AMD EPYC), summing to 23 s.", "BoltzTraP2, band interpolation and Boltzmann transport, 2 runs (4 atoms, 4 bands): 9 s (120 irreducible k-points) and 10 s (56 irreducible k-points) on 4 vCPUs (AMD EPYC).", "Together these used 2.8 vCPU-minutes."]}}